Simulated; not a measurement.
{"formula": "Ni4Zn3In", "space_group": "R-3m", "property": "orbital make-up of the electronic states", "method": {"name": "r²SCAN, with Löwdin's projections of the states", "program": "our DFT code", "known_error": "In our tests on 61 crystals, our DFT code and VASP agreed within 0.05 eV on a centre and 1 point on a share nine times in ten, but another choice of orbitals often changes a share by 10 to 60% of itself, and typically moves a centre by 0.1 eV, or by 0.3 for an early metal's d and 0.7 for a metal's p."}, "notes": ["Our DFT code projects the states on free atoms' orbitals, made orthogonal by Löwdin's method, and our own script averages over energy, so counts and shares are approximate.", "A shell's centre is the mean energy of the middle 80% of its filled states, over all its element's atoms, and its marks are the means around their 10% and 90% points. Its count includes its share of the bonds, so a formally empty shell has one too.", "In our tests against measurement (in arXiv:1505.05245 and arXiv:2007.11150), r²SCAN put the d states of Zn and Cd 1.6 to 3.2 eV too high.", "Energies are from the Fermi level, and states are counted down to −12 eV, or −17 for Zn 3d, In 5s and In 5p. A shell may have gaps between its marks, so its centre is a mean and needn't be a level. Weight in a distant band can pull a mark far out, and the centre too.", "Densities of states are of both spins, and are converged to about 5%, except beside narrow peaks and in dips. Those at the Fermi level are averaged over about 0.1 eV, so beside a steep edge they take in its tail.", "The rest of the states lies in shells that aren't named, such as most elements' outer s, or in no orbital, as between the atoms. Most metals' empty p shells aren't projected on, so their neighbours' counts and shares take in part of that weight.", "These states are calculated without spin–orbit coupling, which would split In 5p."], "structure": {"cell": {"a": 4.116, "c": 20.447}, "sites": [["Ni", "6c", 0, 0, 0.1186], ["Ni", "6c", 0, 0, 0.3725], ["Zn", "3a", 0, 0, 0], ["Zn", "6c", 0, 0, 0.2525], ["In", "3b", 0, 0, 0.5]], "relaxed_in": "r²SCAN", "starting_structure": "a calculated one from the Alexandria database"}, "values": {"filled_shells": {"Ni 3d": {"electrons_per_atom": 9.0, "centre_eV": -1.77, "lower_mark_eV": -3.2, "upper_mark_eV": -0.9}, "Zn 3d": {"electrons_per_atom": 10.0, "centre_eV": -7.43, "lower_mark_eV": -7.8, "upper_mark_eV": -6.9}, "In 5s": {"electrons_per_atom": 1.3, "centre_eV": -6.87, "lower_mark_eV": -9.6, "upper_mark_eV": -3.3}, "In 5p": {"electrons_per_atom": 3.0, "centre_eV": -4.05, "lower_mark_eV": -7.9, "upper_mark_eV": -1.1}}, "states_at_the_fermi_level_per_eV_per_atom": 0.59, "mean_states_per_eV_per_atom_in_ranges_from_the_fermi_level": {"−1.5 to 0 eV": 1.35, "−0.3 to 0 eV": 0.71, "0 to 0.3 eV": 0.49, "0 to 1.5 eV": 0.34}, "shares_at_the_fermi_level_percent": {"Ni 3d": 65, "In 5p": 11, "In 5s": 1, "Zn 3d": 1, "the rest": 22}, "states_at_the_fermi_level_per_eV_per_atom_of_its_element": {"Ni 3d": 0.76, "Zn 3d": 0.012, "In 5s": 0.057, "In 5p": 0.5}}, "ground_state": {"method": "r²SCAN", "program": "our DFT code", "energy_above_hull_meV_per_atom": 62, "magnetic_order": "none"}, "notes_on_the_results": {"notes": ["Within 1.5 eV of the Fermi level the density of states, per eV and atom and averaged over about 0.1 eV, is highest (3.63) at −1.20 eV. It stays above half of that from −1.88 to −1.02 eV, which reaches beyond those 1.5 eV. Within 1.5 eV of the Fermi level it is lowest (0.23) at the upper end of that range."]}, "run_times": {"this_property": ["Our DFT code, r²SCAN single point with density of states (8 atoms, 10×10×10 k-mesh, 19×19×19 k-mesh for the density of states): 26 s on 16 vCPUs (AMD EPYC)."]}}